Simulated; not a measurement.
{"formula": "CuAuGa", "space_group": "P4_2/mmc", "property": "plasma frequency and Fermi velocity", "method": {"name": "r²SCAN", "program": "The DFT code and BoltzTraP2 26.3.1", "known_error": "In our tests on 28 metals, its plasma frequencies missed the measured ones by 13% in the median and were mostly too high, most of all in the magnets Fe and FeSn, at 1.7 and 2.6 times the measured."}, "notes": ["BoltzTraP2 interpolated the bands from 468 irreducible k-points. The sums over the Fermi surface are at 300 K, without spin–orbit coupling. The plasma frequency is Drude's, unscreened. All electrons are taken to have one mean free path λ, which isn't calculated. Correlations that make electrons heavier are left out."], "structure": {"cell": {"a": 4.428, "c": 5.255}, "sites": [["Cu", "2e", 0, 0, 0.25], ["Au", "2c", 0, 0.5, 0], ["Ga", "2d", 0, 0.5, 0.5]], "relaxed_in": "r²SCAN", "starting_structure": "a calculated one from the Alexandria database"}, "values": {"plasma_frequency_eV": 6.66, "rms_fermi_velocity_1e5_m_per_s": 10.5, "resistivity_times_mean_free_path_1e-16_ohm_m2": 12.1, "lowest_plasma_frequency_eV": 6.39, "highest_plasma_frequency_eV": 6.79, "resistivity_times_mean_free_path_along_best_axis_1e-16_ohm_m2": 11.5, "resistivity_times_mean_free_path_along_worst_axis_1e-16_ohm_m2": 13.7}, "ground_state": {"method": "r²SCAN", "program": "dft", "energy_above_hull_meV_per_atom": 79, "magnetic_order": "none"}, "notes_on_the_results": {"notes": ["The plasma frequency is 6.79 eV in the ab plane and 6.39 along c, with a root mean square of 6.66. On their own k-mesh, these sums have 0.26 states per eV and atom at the Fermi level.", "The resistivity times λ is 11.5 × 10⁻¹⁶ Ω m² in the ab plane and 13.7 along c, with a harmonic mean of 12.1."]}, "run_times": {"this_property": ["r²SCAN single point with band energies, 4 runs (6 atoms, 490 k-points): from 6 s (bands at 84 k-points) to 14 s (bands at 320 k-points) on 4 vCPUs (AMD EPYC), summing to 40 s.", "r²SCAN single point with band energies (6 atoms, 490 k-points, bands at 468 k-points): 5 s on 16 vCPUs (AMD EPYC).", "BoltzTraP2, band interpolation and Boltzmann transport, 3 runs (6 atoms, 6 bands): from 10 s (84 irreducible k-points) to 13 s (468 irreducible k-points) on 4 vCPUs (AMD EPYC), summing to 36 s.", "Together these used 6.4 vCPU-minutes."]}}